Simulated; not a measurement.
{"formula": "CrCo4Al5", "space_group": "P4/mmm", "property": "Bader charges", "method": {"name": "r²SCAN, with Bader's analysis of the density", "program": "our DFT code", "known_error": "In our tests on over 100 crystals, our DFT code's and VASP's mean charges of an element differed by 0.01 e in the median, and by about 0.3 e at most, in perchlorates, where our DFT code's match a calculation with all the electrons."}, "notes": ["Sites are numbered by element in the order of the structure's list, and are given only where an element's atoms differ by 0.05 e or more.", "A Bader charge is not an oxidation state: in a salt it's usually smaller, and in an alloy it also counts how the atoms share the space.", "Our own script averages the atoms' charges, and gives any maximum of the density on a bond between two like atoms of a non-metal or metalloid to those atoms.", "Electrons between the atoms, as in an electride, count as an atom's unless the density has a maximum there.", "The remaining notes are on the crystal's structure and ground state.", "r²SCAN puts the magnetic metals Cr, Fe and Co too low in energy beside many of their compounds, so one that has been made can seem unstable, most of all where that element is among its competing phases.", "r²SCAN can give a metal moments that are too large, or that the real one lacks, and can choose the wrong order."], "values": {"mean_charges_e": {"Cr": -0.15, "Co": -2.12, "Al": 1.73}, "charges_of_unlike_sites_e": {"Co1": -2.21, "Co2": -2.03, "Al1": 2.03, "Al2": 1.28, "Al3": 2.02}, "mean_basin_volumes_Å3": {"Cr": 15.3, "Co": 18.3, "Al": 6.4}}, "structure": {"cell": {"a": 2.802, "c": 15.37}, "sites": [["Cr", "1a", 0, 0, 0], ["Co", "2g", 0, 0, 0.2161], ["Co", "2g", 0, 0, 0.4058], ["Al", "1d", 0.5, 0.5, 0.5], ["Al", "2h", 0.5, 0.5, 0.1225], ["Al", "2h", 0.5, 0.5, 0.3114]], "relaxed_in": "r²SCAN", "starting_structure": "a calculated one from the Alexandria database"}, "ground_state": {"method": "r²SCAN", "program": "our DFT code", "energy_above_hull_meV_per_atom": 23, "magnetic_order": "antiferromagnetic"}, "run_times": {"this_property": ["Our DFT code, r²SCAN single point with Bader charges (20 atoms, 392 k-points, spin-polarised): 39 s on 16 vCPUs (AMD EPYC)."]}}